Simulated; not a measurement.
{"formula": "ScInW2O8", "space_group": "P-3m1", "property": "band gap under pressure", "method": {"name": "r²SCAN+U (U = 3 eV on W), from cells of slightly less and more volume with the shape and atoms relaxed, at 0 K", "program": "dft", "known_error": "In our tests of r²SCAN on nine mostly stiff crystals without moments, the gap's dE/d ln V was on average 1.0 eV from the measured one and its dE/dP 7 meV per GPa, though a soft crystal's error per GPa can be many times that."}, "notes": ["The slopes leave out spin–orbit coupling, which can change them.", "The remaining notes are on the crystal's structure and ground state.", "In our tests on oxides, the gap in r²SCAN with a U missed measured ones by 0.5 eV on average, and was about as often too wide as too narrow."], "structure": {"cell": {"a": 5.839, "c": 7.306}, "sites": [["Sc", "1a", 0, 0, 0], ["In", "1b", 0, 0, 0.5], ["W", "2d", "1/3", "2/3", 0.2492], ["O", "2d", "1/3", "2/3", 0.4872], ["O", "6i", 0.1653, 0.8347, 0.1712]], "relaxed_in": "r²SCAN+U (U = 3 eV on W)", "starting_structure": "a calculated one from the Open Quantum Materials Database"}, "values": {"gap_slope_with_pressure_meV_per_GPa": -269, "gap_slope_with_log_volume_eV": 8.86, "least_direct_gap_slope_with_log_volume_eV": 8.77, "hydrostatic_bulk_modulus_GPa": 33.0}, "ground_state": {"method": "r²SCAN+U", "program": "dft", "energy_above_hull_meV_per_atom": 103, "band_gap_eV": 3.64, "band_gap_with_spin_orbit_eV": 3.56, "magnetic_order": "none"}, "notes_on_the_results": {"notes": ["With 2% less and more volume (steps of 0.02 in ln V), and the shape and atoms relaxed, the pressure changes by +0.72 and −0.60 GPa, which is a bulk modulus of 33.0 GPa. Each 1% of volume changes a by 0.13% and c by 0.73%.", "The r²SCAN+U gap changes by −179 meV when squeezed and by +176 meV when stretched, so dE/d ln V is 8.86 eV and dE/dP is −268.5 meV per GPa.", "The least direct gap changes by −177 meV when squeezed and by +174 meV when stretched, so its dE/d ln V is 8.77 eV and its dE/dP is −265.8 meV per GPa."]}, "run_times": {"this_property": ["r²SCAN+U relaxation in a fixed cell, 5 runs (12 atoms, 240 k-points): from 7 s (1 step) to 13 s (5 steps) on 16 vCPUs (AMD EPYC), summing to 54 s.", "r²SCAN+U single point with band energies, 3 runs (12 atoms, 240 k-points, bands at 37 k-points): 19 to 20 s each on 4 vCPUs (AMD EPYC), summing to 58 s.", "Together these used 18 vCPU-minutes."]}}